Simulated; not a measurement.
{"formula": "LaCuZn2Al", "space_group": "Imm2", "property": "relaxed structure and formation energy", "method": {"name": "r²SCAN", "program": "dft", "known_error": "On alloys and other crystals with few anions or none in our tests, it missed measured formation enthalpies by 0.05 eV per atom and volumes by 1.5% on average. Its competing phases and elements may have used any of our builds. Put on one zero, their energies agreed within 0.13 meV per atom in nine of ten, but about one magnetic run in fifty ended in another state."}, "notes": ["A learned potential took the relaxation's first steps, and DFT finished it. No distortion of lower symmetry was looked for, except any that an order of spins or orbitals brings, so the crystal may be unstable against one.", "The hull is built from a list of measured and predicted phases of these elements, in the same method. Most of those were relaxed by a learned potential and then loosely by DFT, which in a few left the potential's cell as it was.", "In our tests the cohesive energies of 22 transition metals missed by 0.4 eV per atom on average, and a compound carries its elements' errors in proportion.", "The states at the Fermi level are averaged over about 0.1 eV.", "A label such as Zn1 counts that element's sites, in the structure's order.", "The formation energy is relative to double hcp La, fcc Cu, hcp Zn and fcc Al.", "Our list of phases has no other structure of this formula, so none was compared."], "values": {"formation_energy_eV_per_atom": -0.372, "energy_above_hull_meV_per_atom": 41, "cohesive_energy_eV_per_atom": 3.24, "band_gap_eV": 0.0, "states_at_fermi_level_per_eV_per_atom": 0.63, "unenhanced_sommerfeld_coefficient_mJ_per_K2_per_mol_of_atoms": 1.47, "density_g_per_cm3": 6.28, "volume_Å3_per_atom": 19.05, "magnetic_order": "none", "dimensions_of_bonding": 3, "is_polar": true, "nearest_neighbours_Å": {"Cu–Al": 2.49, "Cu–Zn": 2.49, "La–Zn": 3.22}, "neighbours": {"La": "8 Zn (4 at 3.22, 2 at 3.37 and 2 at 3.44 Å), 4 Cu at 3.25 Å and 4 Al (2 at 3.37 and 2 at 3.43 Å)", "Cu": "3 Zn (1 at 2.49 and 2 at 2.51 Å), 2 Al at 2.49 Å and 4 La at 3.25 Å", "Zn1": "1 Cu at 2.49 Å, 2 Zn at 2.58 Å, 2 Al at 2.60 Å and 4 La at 3.22 Å", "Zn2": "2 Cu at 2.51 Å, 2 Zn at 2.58 Å, 4 Al at 2.99 Å and 4 La (2 at 3.37 and 2 at 3.44 Å) [distorted cuboctahedron]", "Al": "2 Cu at 2.49 Å, 6 Zn (2 at 2.60 and 4 at 2.99 Å) and 4 La (2 at 3.37 and 2 at 3.43 Å) [distorted cuboctahedron]"}, "lowest_mixture_of_other_formulas": [{"formula": "La2Cu5Al5", "space_group": "Pmmm", "share_of_atoms": 0.48, "formation_energy_eV_per_atom": -0.451, "structure_is_from": "Alexandria"}, {"formula": "LaZn4", "space_group": "Cmcm", "share_of_atoms": 0.4, "formation_energy_eV_per_atom": -0.372, "structure_is_from": "the Materials Project"}, {"formula": "LaZn2", "space_group": "Imma", "share_of_atoms": 0.12, "formation_energy_eV_per_atom": -0.4, "structure_is_from": "the Materials Project"}], "energy_above_that_mixture_meV_per_atom": 41}, "structure": {"cell": {"a": 4.21, "b": 4.244, "c": 10.662}, "sites": [["La", "2a", 0, 0, 0], ["Cu", "2a", 0, 0, 0.3798], ["Zn", "2a", 0, 0, 0.6135], ["Zn", "2b", 0, 0.5, 0.2536], ["Al", "2b", 0, 0.5, 0.7543]], "relaxed_in": "r²SCAN", "before_relaxation": {"source": "a calculated one from the Alexandria database", "space_group": "Imm2", "cell": {"a": 4.234, "b": 4.264, "c": 10.778}, "sites": [["La", "2a", 0, 0, 0], ["Cu", "2a", 0, 0, 0.3805], ["Zn", "2a", 0, 0, 0.6126], ["Zn", "2b", 0, 0.5, 0.2528], ["Al", "2b", 0, 0.5, 0.7548]]}}, "notes_on_the_results": {"notes": ["No lower state came from starting with parallel or opposed spins."]}, "run_times": {"relaxation_and_ground_state": ["The learned potential PET-MAD, first guess at the structure, which DFT may not use (5 atoms): 8 s on 4 vCPUs (AMD EPYC).", "r²SCAN single point, 10 runs: from 7 s (5 atoms, 432 k-points, light settings) to 21 s (10 atoms, 196 k-points, spin-polarised, light settings) on 4 vCPUs (AMD EPYC), summing to 1.9 min.", "r²SCAN single point, 3 runs (10 atoms, spin-polarised, light settings): from 13 s (240 k-points) to 15 s (216 k-points) on 16 vCPUs (AMD EPYC), summing to 42 s.", "r²SCAN relaxation (5 atoms, 432 k-points, 6 steps): 22 s on 4 vCPUs (AMD EPYC).", "r²SCAN relaxation (5 atoms, 864 k-points, 4 steps): 14 s on 16 vCPUs (AMD EPYC).", "r²SCAN single point with band energies (5 atoms, 480 k-points, bands at 331 k-points): 16 s on 4 vCPUs (AMD EPYC).", "Together these used 25 vCPU-minutes."]}}